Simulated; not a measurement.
{"formula": "C20H24Cl4N2O4Pd", "space_group": "P-1", "property": "band gap", "method": {"name": "HSE06, without phonons or spin–orbit coupling, but for the values that name the coupling", "program": "dft", "known_error": ""}, "notes": ["If this gap lies between the filled and the empty d levels of Pd, excitations within that shell can absorb light far below it.", "Coordinates of k are in the reciprocal axes of the conventional cell."], "structure": {"cell": {"a": 6.838, "b": 8.02, "c": 10.035, "alpha": 88.25, "beta": 89.46, "gamma": 92.13}, "sites": [["N", "2i", 0.3045, 0.3638, 0.6201], ["H", "2i", 0.1482, 0.3618, 0.8921], ["H", "2i", 0.148, 0.8013, 0.5142], ["H", "2i", 0.1808, 0.7203, 0.7531], ["H", "2i", 0.1607, 0.7169, 0.2735], ["H", "2i", 0.2233, 0.4992, 0.1126], ["H", "2i", 0.3225, 0.5281, 0.9145], ["H", "2i", 0.3564, 0.2491, 0.6484], ["H", "2i", 0.325, 0.2186, 0.1873], ["H", "2i", 0.3994, 0.3266, 0.8697], ["H", "2i", 0.3612, 0.0177, 0.7736], ["H", "2i", 0.4202, 0.0535, 0.3736], ["H", "2i", 0.4328, 0.916, 0.1838], ["Pd", "1a", 0, 0, 0], ["C", "2i", 0.1906, 0.6764, 0.5438], ["C", "2i", 0.2096, 0.6327, 0.6759], ["C", "2i", 0.2058, 0.5947, 0.307], ["C", "2i", 0.2258, 0.5597, 0.4443], ["C", "2i", 0.2684, 0.4723, 0.7142], ["C", "2i", 0.2879, 0.419, 0.856], ["C", "2i", 0.2408, 0.4719, 0.2179], ["C", "2i", 0.2834, 0.399, 0.4867], ["C", "2i", 0.2986, 0.313, 0.2597], ["C", "2i", 0.3209, 0.2744, 0.3941], ["O", "2i", 0.3765, 0.1282, 0.4451], ["O", "2i", 0.485, 0.0658, 0.7381], ["Cl", "2i", 0.0264, 0.0217, 0.7696], ["Cl", "2i", 0.2788, 0.845, 1.0039]], "relaxed_in": "r²SCAN+rVV10", "starting_structure": "a measured one from the Crystallography Open Database"}, "values": {"band_gap_eV": 2.94, "gap_type": "direct", "valence_top_at": "zone-boundary point k = (0, 0.5, 0)", "conduction_bottom_at": "zone-boundary point k = (0, 0.5, 0)", "least_direct_gap_eV": 2.94, "band_gap_with_spin_orbit_eV": 2.91}, "ground_state": {"method": "r²SCAN+rVV10", "program": "dft", "energy_above_hull_meV_per_atom": 141, "band_gap_eV": 2.06, "magnetic_order": "none"}, "notes_on_the_results": {"notes": ["The gap with spin–orbit coupling is HSE06's, less the 0.03 eV that the coupling takes from the gap in r²SCAN on this structure.", "The remaining notes are on the crystal's structure and ground state.", "Its volume ends 6% smaller than in the measured structure from which it began. The calculation leaves out thermal and zero-point expansion."]}, "run_times": {"this_property": ["HSE06 single point with band energies (55 atoms, 24 k-points, bands at 5 k-points): 36 s on 32 vCPUs (Intel Xeon).", "r²SCAN single point, 2 runs (55 atoms): 15 s (72 k-points) and 27 s (24 k-points) on 16 vCPUs.", "r²SCAN single point with band energies, 2 runs (55 atoms, 24 k-points): 22 s (bands at 45 k-points) and 24 s (bands at 95 k-points) on 16 vCPUs (AMD EPYC).", "r²SCAN+SOC single point with band energies (55 atoms, 24 k-points, with a search for the band edges over many further k-points): 28 s on 16 vCPUs (AMD EPYC).", "Together these used 50 vCPU-minutes.", "Of these, the runs added for a study of the band edges with spin–orbit coupling (methods run: r²SCAN, r²SCAN+SOC) used 31 vCPU-minutes.", "A calculation may also rest on runs that weren't added for it."]}}